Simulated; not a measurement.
{"formula": "Ca2Ir2Al3", "space_group": "C2/m", "property": "electric field gradients and quadrupole couplings", "method": {"name": "r²SCAN", "program": "dft", "known_error": "These runs use's own PAW data, which differ from the ground state's."}, "notes": ["The gradients are for atoms at rest. Vzz is the tensor's principal value of largest size. A coupling is the size of eQVzz/h, for the isotope's tabulated quadrupole moment Q (Stone, IAEA, INDC(NDS)-0833, 2021). A site's number counts its element's sites in the structure's order.", "Spin–orbit coupling is left out, which can move the gradients at and beside Ir. In our tests it moved some heavy elements' by next to nothing, and Bi's in Bi₂Se₃ by over half."], "caution": "Some of these results are doubtful; see the notes after them.", "structure": {"cell": {"a": 10.759, "b": 4.034, "c": 7.251, "beta": 117.67}, "sites": [["Ca", "4i", 0.3567, 0, 0.2265], ["Ir", "4i", 0.3729, 0, 0.7907], ["Al", "2a", 0, 0, 0], ["Al", "4i", 0.154, 0, 0.4369]], "relaxed_in": "r²SCAN", "starting_structure": "a calculated one from the Alexandria database"}, "values": {"sites": {"Ca": {"Vzz_1e21_V_per_m2": -4.38, "asymmetry": 0.32, "isotope": "43Ca", "quadrupole_coupling_size_MHz": 4.32, "highest_NQR_line_MHz": 0.916}, "Ir": {"Vzz_1e21_V_per_m2": -26.8, "asymmetry": 0.35, "Vzz_axis": "towards a neighbouring Al", "isotope": "191Ir", "quadrupole_coupling_size_MHz": 529, "highest_NQR_line_MHz": 270}, "Al1": {"Vzz_1e21_V_per_m2": 4.82, "asymmetry": 0.46, "isotope": "27Al", "quadrupole_coupling_size_MHz": 17.1, "highest_NQR_line_MHz": 4.93}, "Al2": {"Vzz_1e21_V_per_m2": 3.47, "asymmetry": 0.6, "isotope": "27Al", "quadrupole_coupling_size_MHz": 12.3, "highest_NQR_line_MHz": 3.48}}}, "ground_state": {"method": "r²SCAN", "program": "dft", "energy_above_hull_meV_per_atom": 4, "magnetic_order": "none"}, "notes_on_the_results": {"notes": ["By Löwdin's projections in the DFT code, Ir's d orbitals hold 8.28 electrons, and dxy + dx²−y² − (dxz + dyz)/2 − dz² is +0.10, with z along the axis of Vzz. These counts move charge from anions to cations, so they compare only between sites with like neighbours, and to about 0.03 electron. A positive imbalance makes Vzz more positive, but uneven p orbitals, which aren't counted, often outweigh it.", "The gradient at Ir is less sure than the known error says.", "At Ca, Al1 and Al2, a coarser mesh of k-points may change the gradient by up to a quarter, or by 0.04 × 10²¹ V/m² where it is small."]}, "run_times": {"this_property": ["r²SCAN single point with electric field gradients (7 atoms, 2,916 k-points): 2.8 min on 4 vCPUs (Intel Xeon).", "r²SCAN single point with electric field gradients on a coarser k-mesh as a check (7 atoms, 1,323 k-points): 81 s on 4 vCPUs (Intel Xeon).", "r²SCAN single point (7 atoms, 672 k-points): 7 s on 16 vCPUs (AMD EPYC).", "Together these used 19 vCPU-minutes."]}}